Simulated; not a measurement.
{"material": "amorphous Sn₃₄Ga₂₈Zn₂₆Si₁₂ oxide", "nominal_atomic_percent": {"Ga": 10.77, "O": 61.54, "Si": 4.62, "Sn": 13.08, "Zn": 10.0}, "how_its_cells_were_made": "The learned potential PET-MAD-S 1.6 cooled 6 melts of about 100 atoms (starting temperature 3200 to 3600 K) at 71 to 79 K/ps, with its pressure corrected to DFT's, to 45% of their starting temperature, and then to 300 K in a few ps. VASP, in r²SCAN+rVV10 without spin, then relaxed each glass's atoms and volume at 0 K. Springs kept the hot anions from pairing. So fast a quench leaves more disorder than a real glass has, and the composition may really crystallise or unmix.", "cell": "Number 5 of 6. One cell's values scatter about the glass's.", "atoms_in_the_cell": {"Ga": 12, "O": 62, "Si": 4, "Sn": 13, "Zn": 10}, "structure": {"method": "A learned potential's quench, last relaxed in r²SCAN+rVV10 by our DFT code.", "cubic_cell_side_angstrom": 10.849, "positions_angstrom": {"Ga": [[2.61, 4.9, 3.54], [10.75, 6.14, 3.05], [2.43, 4.05, 8.58], [10.38, 8.89, 6.8], [1.75, 10.68, 7.44], [2.77, 10.82, 2.42], [4.55, 2.11, 4.1], [8.14, 4.99, 1.02], [1.31, 8.78, 9.65], [9.96, 2.03, 3.63], [7.84, 3.25, 5.48], [8.9, 6.14, 5.63]], "O": [[5.21, 7.26, 7.65], [3.06, 1.01, 3.84], [10.12, 1.0, 0.26], [7.7, 1.32, 9.34], [9.32, 6.65, 3.92], [10.36, 8.82, 4.97], [10.11, 4.87, 1.82], [2.8, 8.16, 10.61], [4.95, 10.04, 10.37], [0.41, 3.39, 10.82], [6.14, 3.93, 5.8], [7.32, 5.41, 2.74], [1.08, 8.7, 7.86], [1.98, 10.73, 9.34], [8.48, 1.78, 6.55], [2.55, 0.92, 0.83], [0.11, 2.6, 5.05], [8.21, 6.98, 8.9], [1.42, 9.69, 2.66], [8.75, 9.28, 7.48], [1.91, 4.67, 1.73], [3.27, 9.86, 6.82], [8.2, 2.65, 3.7], [4.89, 1.31, 8.46], [7.85, 9.2, 3.98], [8.06, 3.06, 0.91], [0.25, 9.27, 0.23], [3.62, 4.09, 7.2], [0.42, 2.53, 2.46], [4.24, 5.77, 3.74], [4.23, 9.7, 2.2], [6.04, 7.45, 10.23], [9.07, 4.42, 6.11], [0.82, 4.67, 7.86], [5.42, 3.23, 2.78], [9.0, 4.51, 9.81], [8.01, 9.19, 10.42], [0.6, 6.73, 9.94], [6.01, 4.14, 8.71], [2.93, 6.5, 6.0], [6.21, 4.94, 0.42], [8.44, 6.82, 0.7], [9.8, 8.92, 2.37], [0.94, 7.2, 1.86], [4.03, 6.52, 1.27], [5.89, 0.79, 3.55], [10.57, 2.07, 8.77], [9.72, 0.27, 3.73], [7.51, 0.15, 1.5], [3.23, 3.5, 4.52], [3.23, 5.33, 9.69], [5.49, 1.76, 0.44], [4.91, 1.63, 5.86], [10.83, 10.76, 6.84], [1.79, 1.68, 6.97], [7.33, 6.96, 5.87], [2.66, 2.51, 9.63], [10.24, 6.77, 6.91], [5.17, 9.03, 5.11], [6.34, 9.93, 7.67], [1.06, 5.48, 4.29], [6.2, 8.12, 2.11]], "Si": [[0.49, 8.79, 1.76], [9.44, 9.58, 3.9], [0.47, 3.8, 1.52], [7.69, 7.62, 10.35]], "Sn": [[4.7, 8.4, 0.67], [5.22, 2.94, 7.34], [3.97, 0.94, 10.19], [10.52, 1.87, 6.81], [5.95, 9.66, 3.39], [6.89, 1.91, 2.19], [5.43, 5.26, 2.23], [7.11, 8.12, 7.39], [3.95, 8.09, 6.34], [2.23, 6.27, 0.29], [10.12, 5.78, 8.74], [9.11, 2.49, 10.1], [1.06, 1.45, 10.33]], "Zn": [[6.77, 10.8, 10.44], [7.94, 0.23, 7.67], [9.18, 10.22, 0.77], [2.02, 2.08, 5.09], [7.87, 7.33, 2.8], [4.94, 10.84, 6.79], [1.12, 5.84, 6.25], [6.09, 3.25, 10.34], [5.17, 5.86, 9.22], [4.39, 5.04, 5.6]]}}, "density": {"method": "The volume that VASP's r²SCAN+rVV10 gave after the learned potential's quench.", "known_error": "It was 4% from the measured density (root mean square) in 45 oxide glasses and dense films.", "g_per_cm3": 5.38}, "thermal_conductivity": {"method": "Calculated by the harmonic theory of Allen and Feldman, in r²SCAN+rVV10 without spin, by our plane-wave PAW DFT code. That relaxed the cell's atoms again at its volume, to 0.003 eV/Å, and found its force constants by perturbation theory, at 500 eV and Γ. They were interpolated to 4×4×4 wavevectors, with the long-ranged forces of the Born charges. A mode's diffusivity sums its couplings to the others by the heat flux, and we gave that sum's delta function a Gaussian's standard deviation of 1 meV, which is four spacings of the lower half of the modes. The modes have Bose–Einstein statistics, and the structure is frozen at every temperature. Anharmonicity, the long free paths of sound waves, any electrons' heat and a film's interfaces are left out.", "known_error": "It usually reads low, and it failed its check on films. For about 55 bulk oxide glasses at room temperature, it gave a median 0.8 of the measured value, and 0.65 to 1.1 for eight in ten. About a quarter of those were measured as diffusivities, which we multiplied by our own heat capacities. For 19 oxide and nitride films the median was 0.8 too, but that range was 0.5 to 1.6, and it predicted the changes between one laboratory's films no better than assuming none. In–Zn and In–Ga–Zn oxides read 0.45 to 0.75, and no oxide of Hf or Zr could be checked. Other temperatures are nearly unchecked, and the cold values can be much lower still, as Si₃N₄'s was at 100 K.", "at_300_k_w_per_m_k": 0.734, "along_x_y_and_z_at_300_k_w_per_m_k": [0.757, 0.743, 0.701], "by_temperature_w_per_m_k": {"100 K": 0.43, "150 K": 0.557, "200 K": 0.639, "250 K": 0.695, "300 K": 0.734, "400 K": 0.782, "500 K": 0.809, "600 K": 0.825}}, "dielectric_response": {"method": "Perturbation theory in r²SCAN+rVV10 by our DFT code, on a shifted 2×2×2 mesh, with the ions' part from the harmonic modes at Γ. One soft mode can dominate that part in a cell.", "known_error": "These weren't themselves checked against measurements. In 356 oxide cells both constants were a median 2% above those of a method in VASP, whose static constant erred by about 25% against measured oxides. That one was 1.6 to 1.8 times too high for five of nine films with much La or Zr, and only 0.4 to 0.6 of the four highest measured constants, those of Nb₂O₅, SrTa₂O₆, LaLuO₃ and a bismuth borate.", "electronic_dielectric_constant": 3.74, "static_dielectric_constant": 12.2, "mean_born_charges_e": {"Ga": 2.99, "O": -1.96, "Si": 3.27, "Sn": 3.91, "Zn": 2.19}}, "run_times": ["r²SCAN+rVV10 relaxation, perturbation theory with a field and Allen–Feldman sums in our DFT code (101 atoms): 654 s on 16 vCPUs (AMD EPYC)."]}